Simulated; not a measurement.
{"subject": "Diffusion of Cl in place of Si, with one Si vacancy, along the Σ3 (111)[1-10] symmetric tilt boundary of NiSi2 (fluorite)", "series": ["Vacancies, alone or with a guest, diffusing along the Σ3 (111)[1-10] symmetric tilt boundary of NiSi2 (fluorite), in which the moving element changes", "Diffusion of Cl in place of Si, with one Si vacancy, along grain boundaries of NiSi2 (fluorite), in which the boundary changes"], "method": "Plane-wave PAW r²SCAN, at a cutoff of 480 eV, with no spin–orbit coupling, zero-point energy, tunnelling or entropy. The periodic cell has 210 sites and one defect, 10.1 Å from its images. Its size is fixed, as are the atoms at its second boundary, 16.4 Å away. The perfect crystal's cell has 96 sites, and meshes that are about as dense. A learned potential proposed the defect's forms and the hops between them, some of several atoms at once, within about 4.5 Å of the boundary. An optimiser of ours then relaxed on r²SCAN's forces the forms that might be lowest, and the forms and saddles of the lowest routes, aiming at 0.03 eV/Å, on 4 k-points and with a Gaussian smearing of 0.25 eV. Those runs had no spin. It passed by those of the host's hops that the potential, corrected by the case's DFT results, put about 0.3 eV or more under their route's top. Hops in which atoms pass from site to site in a ring round the cell, or that take an antisite about half its width from the rest of the defect, were left out. Each relaxed hop was traced from end to end, in steps that move no atom by more than about 1 Å, so a short one may have no points but its ends and its top. No frequencies were calculated. Each energy is a single point on 21 k-points, with a search for lower electronic states, extrapolated from a smearing of 0.15 eV. There the program solves a few k-points and interpolates to the rest, and the search's trials take a coarser mesh. The other methods are such single points on r²SCAN's deciding structures, on 21 k-points, scaled to their own volume of NiSi2: PBEsol (390 eV, lengths × 1.0007) and RPBE (390 eV, lengths × 1.0174). Lengths, charges and moments are r²SCAN's. A route is a chain of hops that carries Cl on without end, at least partly along the named direction, and its migration barrier is its highest point over that defect's lowest form. A guest and its vacancy or extra atom travel together, within about half the cell's width, so routes on which they part are left out. Of the host's atoms only Si was sent from site to site, so forms and routes with antisites weren't sought, though any that turned up count. They could raise or lower the barrier. Each migration barrier counts from the lowest state in its own cell, so where the boundary binds the mover it can have a higher one than the crystal and still carry more.", "known_errors": "In random cases without a gap, a second search, twice as hard and on another potential, changed the easiest direction's value by 0.03 eV on average (2% of the mean value), and by over 0.1 eV in 4 of 32, and the other direction's by 0.02 eV on average (1% of the mean value), and by over 0.1 eV in 3 of 32. In tests, mostly of metals' grain boundaries, a new search in a cell of about twice the area changed the easiest direction's value by 0.15 eV on average (8% of the mean value), and by over 0.1 eV in 7 of 12, and the other direction's by 0.13 eV on average (6% of the mean value), and by over 0.1 eV in 3 of 11. One ordered boundary or interface at 0 K isn't a real one, which is more disordered and has many routes. ", "lab_check": "Too few measurements could be compared to pass or fail our migration barriers in conducting compounds. The mean error of r²SCAN was 1.56 eV for 3 loosely measured activation energies of guests in films of TiN (205% of their size, with all of ours too high). Such measurements disagree widely, and a film may have open gaps between its grains.", "clean_boundary": {"method": "r²SCAN", "crystal": "fluorite", "sigma": 3, "disorientation_deg": 60.0, "energy_J_m2": 0.639, "excess_volume_A": 0.82, "work_of_separation_J_m2": 1.59, "roomiest_hole_radius_A": 2.51, "roomiest_hole_radius_in_the_bulk_A": 2.33, "repeat_in_coincidence_cells": 1, "found_by": "A search of 7,980 trials on interatomic potentials, ranked by the learned PET-MAD, varied the grains' slide, the boundary's number of atoms and its repeat, at the crystal's composition. r²SCAN relaxed the lowest candidates, and this is the lowest of those that ended soundly, or the simplest that ties with it."}, "in_the_perfect_crystal": [{"defect": "Cl in place of Si, with one Si vacancy", "searched": {"PET-MAD": {"starts": 109, "forms": 14, "paths": 148}, "r²SCAN": {"forms": 3, "paths": 3, "further_tops_looked_at": 4}}, "forms": [{"form": "A", "Cl": {"neighbours_A": {"Ni": [2.17, 2.17]}, "next_atom_beyond_those_A": 2.88, "Voronoi_volume_A3": 18.4, "from_the_nearest_Si_site_A": 1.33, "Bader_charge_e": -0.6}, "emptiest_Si_site_before_it_was_emptied": {"neighbours_A": {"Ni": [2.33, 2.33, 2.33, 2.33], "Si": [2.69, 2.69, 2.69, 2.69, 2.69, 2.69]}, "next_atom_beyond_those_A": 3.81, "Voronoi_volume_A3": 14.0}, "nearest_atom_to_that_site_now_A": 1.42, "Cl_to_that_A": 1.42, "over_the_lowest_form_eV": {"r²SCAN": 0.0}}, {"form": "B", "Cl": {"neighbours_A": {"Si": [2.16], "Ni": [2.2, 2.25]}, "next_atom_beyond_those_A": 2.79, "Voronoi_volume_A3": 16.4, "from_the_nearest_Si_site_A": 1.03, "Bader_charge_e": -0.75}, "emptiest_Si_site_before_it_was_emptied": {"neighbours_A": {"Ni": [2.33, 2.33, 2.33, 2.33], "Si": [2.69, 2.69, 2.69, 2.69, 2.69, 2.69]}, "next_atom_beyond_those_A": 3.81, "Voronoi_volume_A3": 14.0}, "nearest_atom_to_that_site_now_A": 2.16, "Cl_to_that_A": 3.05, "over_the_lowest_form_eV": {"r²SCAN": 1.45}}], "main_hops": [{"hop": 1, "between_forms": ["B", "B"], "atoms_that_move_A": [["Cl", 1.16]], "Cl_at_the_top": {"neighbours_A": {"Ni": [2.22, 2.23], "Si": [2.25]}, "next_atom_beyond_those_A": 2.69, "Voronoi_volume_A3": 16.0, "Bader_charge_e": -0.73}, "top_over_its_two_ends_eV": {"r²SCAN": [0.04, 0.04]}, "top_over_the_lowest_form_eV": {"r²SCAN": 1.49}}, {"hop": 2, "between_forms": ["A", "B"], "atoms_that_move_A": [["Si", 2.17]], "Si_at_the_top": {"neighbours_A": {"Ni": [2.15, 2.21], "Cl": [2.28]}, "next_atom_beyond_those_A": 2.75, "Voronoi_volume_A3": 15.7, "Bader_charge_e": 0.81}, "top_over_its_two_ends_eV": {"r²SCAN": [1.8, 0.35]}, "top_over_the_lowest_form_eV": {"r²SCAN": 1.8}}], "lowest_route_in_any_direction": {"hops_in_a_repeat": 14, "repeat_A": 5.39, "highest_hop": 2, "migration_barrier_eV": {"r²SCAN": 1.8, "PBEsol": 1.6, "RPBE": 1.55}}}], "at_the_boundary": [{"defect": "Cl in place of Si, with one Si vacancy", "searched": {"PET-MAD": {"starts": 334, "forms": 111, "paths": 588}, "r²SCAN": {"forms": 18, "paths": 21, "further_tops_looked_at": 54}}, "forms": [{"form": "A", "Cl": {"height_A": 0.0, "neighbours_A": {"Ni": [2.37, 2.37]}, "next_atom_beyond_those_A": 3.33, "Voronoi_volume_A3": 24.1, "from_the_nearest_Si_site_A": 1.44, "Bader_charge_e": -0.57}, "emptiest_Si_site_before_it_was_emptied": {"height_A": 1.2, "neighbours_A": {"Ni": [2.37, 2.37, 2.37], "Si": [2.4, 2.64, 2.64, 2.64]}, "next_atom_beyond_those_A": 3.81, "Voronoi_volume_A3": 17.7}, "nearest_atom_to_that_site_now_A": 1.44, "Cl_to_that_A": 1.44, "over_the_lowest_form_eV": {"r²SCAN": 0.0}}, {"form": "B", "Cl": {"height_A": 0.6, "neighbours_A": {"Si": [2.2], "Ni": [2.52, 2.64, 2.69]}, "next_atom_beyond_those_A": 3.09, "Voronoi_volume_A3": 21.7, "from_the_nearest_Si_site_A": 0.61, "Bader_charge_e": -0.71}, "emptiest_Si_site_before_it_was_emptied": {"height_A": 2.66, "neighbours_A": {"Ni": [2.27, 2.27, 2.27, 2.46], "Si": [2.64, 2.64, 2.64, 2.75, 2.75, 2.75]}, "next_atom_beyond_those_A": 3.81, "Voronoi_volume_A3": 13.9}, "nearest_atom_to_that_site_now_A": 2.29, "Cl_to_that_A": 3.99, "over_the_lowest_form_eV": {"r²SCAN": 1.35}}, {"form": "C", "Cl": {"height_A": 0.63, "neighbours_A": {"Si": [2.15], "Ni": [2.56, 2.63, 2.65]}, "next_atom_beyond_those_A": 3.1, "Voronoi_volume_A3": 21.5, "from_the_nearest_Si_site_A": 0.57, "Bader_charge_e": -0.73}, "emptiest_Si_site_before_it_was_emptied": {"height_A": 1.2, "neighbours_A": {"Ni": [2.37, 2.37, 2.37], "Si": [2.4, 2.64, 2.64, 2.64]}, "next_atom_beyond_those_A": 3.81, "Voronoi_volume_A3": 17.7}, "nearest_atom_to_that_site_now_A": 2.33, "Cl_to_that_A": 4.27, "over_the_lowest_form_eV": {"r²SCAN": 1.51}}, {"form": "D", "Cl": {"height_A": 0.08, "neighbours_A": {"Si": [2.21], "Ni": [2.28, 2.38]}, "next_atom_beyond_those_A": 2.92, "Voronoi_volume_A3": 20.8, "from_the_nearest_Si_site_A": 1.77, "Bader_charge_e": -0.72}, "emptiest_Si_site_before_it_was_emptied": {"height_A": 1.2, "neighbours_A": {"Ni": [2.37, 2.37, 2.37], "Si": [2.4, 2.64, 2.64, 2.64]}, "next_atom_beyond_those_A": 3.81, "Voronoi_volume_A3": 17.7}, "nearest_atom_to_that_site_now_A": 2.26, "Cl_to_that_A": 2.78, "over_the_lowest_form_eV": {"r²SCAN": 1.95}}, {"form": "E", "Cl": {"height_A": 0.08, "neighbours_A": {"Si": [2.21], "Ni": [2.28, 2.37]}, "next_atom_beyond_those_A": 2.9, "Voronoi_volume_A3": 20.8, "from_the_nearest_Si_site_A": 1.79, "Bader_charge_e": -0.72}, "emptiest_Si_site_before_it_was_emptied": {"height_A": 1.2, "neighbours_A": {"Ni": [2.37, 2.37, 2.37], "Si": [2.4, 2.64, 2.64, 2.64]}, "next_atom_beyond_those_A": 3.81, "Voronoi_volume_A3": 17.7}, "nearest_atom_to_that_site_now_A": 2.3, "Cl_to_that_A": 2.76, "over_the_lowest_form_eV": {"r²SCAN": 1.96}}], "main_hops": [{"hop": 1, "between_forms": ["D", "E"], "atoms_that_move_A": [["Cl", 1.1]], "Cl_at_the_top": {"height_A": 0.0, "neighbours_A": {"Ni": [2.27, 2.27], "Si": [2.48, 2.49]}, "next_atom_beyond_those_A": 3.09, "Voronoi_volume_A3": 20.4, "Bader_charge_e": -0.62}, "top_over_its_two_ends_eV": {"r²SCAN": [0.08, 0.07]}, "top_over_the_lowest_form_eV": {"r²SCAN": 2.03}}, {"hop": 2, "between_forms": ["C", "B"], "atoms_that_move_A": [["Si", 2.55]], "Si_at_the_top": {"height_A": 1.56, "neighbours_A": {"Ni": [2.19, 2.22, 2.59], "Si": [2.44, 2.47]}, "next_atom_beyond_those_A": 3.08, "Voronoi_volume_A3": 18.0, "Bader_charge_e": 0.4}, "top_over_its_two_ends_eV": {"r²SCAN": [0.62, 0.78]}, "top_over_the_lowest_form_eV": {"r²SCAN": 2.13}}, {"hop": 3, "between_forms": ["one that isn't listed", "B"], "atoms_that_move_A": [["Si", 2.56]], "Si_at_the_top": {"height_A": 1.58, "neighbours_A": {"Ni": [2.19, 2.22, 2.56], "Si": [2.43, 2.47]}, "next_atom_beyond_those_A": 3.08, "Voronoi_volume_A3": 17.9, "Bader_charge_e": 0.41}, "top_over_the_lowest_form_eV": {"r²SCAN": 2.14}}], "lowest_route_along_[1-10]": {"hops_in_a_repeat": 7, "repeat_A": {"[1-10]": 1.91, "[11-2]": 3.3}, "highest_hop": 3, "migration_barrier_eV": {"r²SCAN": 2.14, "PBEsol": 1.91, "RPBE": 1.87}}, "lowest_route_along_[11-2]": {"hops_in_a_repeat": 7, "repeat_A": {"[1-10]": 1.91, "[11-2]": 3.3}, "highest_hop": 3, "migration_barrier_eV": {"r²SCAN": 2.14, "PBEsol": 1.91, "RPBE": 1.87}}}], "result": {"in the perfect crystal": {"migration_barrier_eV": {"r²SCAN": 1.8, "PBEsol": 1.6, "RPBE": 1.55}}, "along [1-10]": {"migration_barrier_eV": {"r²SCAN": 2.14, "PBEsol": 1.91, "RPBE": 1.87}}, "along [11-2]": {"migration_barrier_eV": {"r²SCAN": 2.14, "PBEsol": 1.91, "RPBE": 1.87}}, "segregation_energy_eV_negative_if_bound": {"r²SCAN": -0.32, "PBEsol": -0.42, "RPBE": -0.76}, "easiest_top_over_the_lowest_state_in_the_perfect_crystal_eV": {"r²SCAN": 1.81, "PBEsol": 1.49, "RPBE": 1.11}, "easiest_direction_less_the_perfect_crystal_eV": {"r²SCAN": 0.34, "PBEsol": 0.3, "RPBE": 0.32}, "agreement": "The methods agree on the sign. In r²SCAN, PBEsol and RPBE the migration barrier is higher along the boundary. They span 0.04 eV, or 12% of the largest.", "with_the_segregation_energy_counted": {"about": "That difference plus the segregation energy is the change in the activation energy of the flux that this defect carries, while it's dilute and in equilibrium with the perfect crystal. A strongly bound one soon fills its sites, and then gains less. Another defect may carry more.", "easiest_direction_less_the_perfect_crystal_eV": {"r²SCAN": 0.01, "PBEsol": -0.12, "RPBE": -0.44}, "agreement": "In PBEsol and RPBE that flux has a lower activation energy along the boundary. In r²SCAN the difference is within 0.05 eV of zero. They span 0.45 eV, or 102% of the largest."}, "log10_rates": {"about": "The common logarithm of (kT/h) exp(−E/kT), per second, with that migration barrier as E. The prefactor is assumed, and entropies and correlation are left out, so it may be off by a few powers of ten. It's for a defect that is already there.", "at_100_C": {"easiest direction": {"r²SCAN": -16.0, "PBEsol": -12.9, "RPBE": -12.4, "spread": 3.6}, "perfect crystal": {"r²SCAN": -11.4, "PBEsol": -8.7, "RPBE": -8.0, "spread": 3.4}}, "at_400_C": {"easiest direction": {"r²SCAN": -2.9, "PBEsol": -1.2, "RPBE": -0.9, "spread": 2.0}, "perfect crystal": {"r²SCAN": -0.3, "PBEsol": 1.2, "RPBE": 1.5, "spread": 1.8}}}}, "structures": {"of": "Cl in place of Si, with one Si vacancy, at the boundary, relaxed in r²SCAN", "cell_A": [[9.5214, -3.2983, 0.0], [7.6171, 6.5966, 0.0], [0.0, 0.0, 32.7343]], "boundary_at_z_A": 16.37, "symbols": "Si Si Si Si Si Si Si Si Si Si Si Si Si Si Ni Ni Ni Ni Ni Ni Ni Ni Ni Ni Ni Ni Ni Ni Ni Ni Ni Ni Ni Ni Ni Ni Ni Ni Ni Ni Ni Ni Ni Ni Ni Ni Ni Ni Ni Ni Ni Ni Ni Ni Ni Ni Ni Ni Ni Ni Ni Ni Ni Ni Ni Ni Ni Ni Ni Ni Ni Ni Ni Ni Ni Ni Ni Ni Ni Ni Ni Ni Ni Ni Si Si Si Si Si Si Si Si Si Si Si Si Si Si Si Si Si Si Si Si Si Si Si Si Si Si Si Si Si Si Si Si Si Si Si Si Si Si Si Si Si Si Si Si Si Si Si Si Si Si Si Si Si Si Si Si Si Si Si Si Si Si Si Si Si Si Si Si Si Si Si Si Si Si Si Si Si Si Si Si Si Si Si Si Si Si Si Si Si Si Si Si Si Si Si Si Si Si Si Si Si Si Si Si Si Si Si Si Si Si Si Si Si Si Si Si Si Si Si Si Si Si Si Si Cl", "lowest_form_A": [[1.9, 0.0, 1.2], [1.9, 0.0, 31.53], [5.71, 0.0, 1.2], [5.71, 0.0, 31.53], [7.62, 3.3, 1.2], [7.62, 3.3, 31.53], [9.52, 0.0, 1.2], [9.52, 0.0, 31.53], [11.43, 3.3, 1.2], [11.43, 3.3, 31.53], [13.33, -0.0, 1.2], [13.33, -0.0, 31.53], [15.23, 3.3, 1.2], [15.23, 3.3, 31.53], [1.9, 2.2, 2.09], [3.82, 1.1, 5.13], [1.9, -0.0, 8.18], [1.89, 2.19, 11.25], [3.81, 1.1, 14.32], [3.81, 1.1, 18.42], [1.89, 2.19, 21.48], [1.9, -0.0, 24.55], [3.81, 1.1, 27.61], [1.9, 2.2, 30.64], [5.71, 2.2, 2.09], [7.62, 1.1, 5.12], [5.73, -0.0, 8.22], [5.69, 2.19, 11.31], [7.61, 1.09, 14.3], [7.61, 1.09, 18.43], [5.69, 2.19, 21.42], [5.73, -0.0, 24.52], [7.61, 1.1, 27.61], [5.71, 2.2, 30.65], [7.62, 5.5, 2.09], [9.52, 4.39, 5.12], [7.61, 3.29, 8.21], [7.62, 5.5, 11.25], [9.52, 4.38, 14.32], [9.52, 4.38, 18.42], [7.62, 5.5, 21.48], [7.61, 3.29, 24.52], [9.52, 4.39, 27.61], [7.62, 5.5, 30.65], [9.52, 2.2, 2.08], [11.42, 1.1, 5.12], [9.51, 0.01, 8.22], [9.52, 2.22, 11.32], [11.42, 1.11, 14.3], [11.42, 1.11, 18.44], [9.52, 2.22, 21.42], [9.51, 0.01, 24.52], [11.42, 1.1, 27.61], [9.52, 2.2, 30.65], [11.42, 5.5, 2.09], [13.33, 4.4, 5.12], [11.42, 3.29, 8.2], [11.43, 5.5, 11.25], [13.35, 4.39, 14.3], [13.35, 4.39, 18.43], [11.43, 5.5, 21.49], [11.42, 3.29, 24.54], [13.33, 4.4, 27.61], [11.42, 5.5, 30.65], [13.33, 2.2, 2.09], [15.23, 1.1, 5.13], [13.33, -0.0, 8.2], [13.33, 2.2, 11.29], [15.22, 1.08, 14.3], [15.22, 1.08, 18.44], [13.33, 2.2, 21.44], [13.33, -0.0, 24.53], [15.23, 1.1, 27.61], [13.33, 2.2, 30.65], [15.23, 5.5, 2.09], [17.14, 4.4, 5.13], [15.23, 3.3, 8.2], [15.26, 5.48, 11.34], [17.2, 4.36, 14.42], [17.2, 4.36, 18.32], [15.26, 5.48, 21.39], [15.23, 3.3, 24.53], [17.14, 4.4, 27.61], [15.23, 5.5, 30.65], [3.81, 1.1, 2.67], [1.91, 2.2, 4.32], [1.9, 0.0, 5.84], [3.82, 1.1, 7.44], [1.9, 2.19, 8.96], [1.9, -0.0, 10.53], [3.77, 1.08, 12.09], [1.92, 2.22, 13.66], [1.92, 2.22, 19.07], [3.77, 1.08, 20.65], [1.9, -0.0, 22.21], [1.9, 2.19, 23.78], [3.82, 1.1, 25.3], [1.9, -0.0, 26.9], [1.9, 2.19, 28.41], [3.81, 1.1, 30.07], [7.62, 1.1, 2.66], [5.71, 2.2, 4.32], [5.72, -0.0, 5.86], [7.62, 1.1, 7.43], [5.71, 2.2, 8.99], [5.73, -0.01, 10.57], [7.61, 1.1, 12.08], [5.71, 2.18, 13.76], [5.71, -0.01, 15.17], [5.71, -0.01, 17.56], [5.71, 2.19, 18.98], [7.62, 1.1, 20.65], [5.73, -0.01, 22.17], [5.71, 2.2, 23.75], [7.62, 1.1, 25.3], [5.72, -0.0, 26.88], [5.71, 2.2, 28.42], [7.62, 1.1, 30.07], [9.52, 4.4, 2.66], [7.61, 5.5, 4.32], [7.61, 3.3, 5.85], [9.52, 4.39, 7.43], [7.62, 5.5, 8.96], [7.6, 3.29, 10.56], [9.53, 4.43, 12.09], [7.6, 5.47, 13.66], [7.61, 3.3, 15.18], [7.61, 3.3, 17.56], [7.6, 5.47, 19.07], [9.53, 4.44, 20.65], [7.61, 3.29, 22.17], [7.62, 5.5, 23.78], [9.51, 4.39, 25.31], [7.61, 3.3, 26.88], [7.61, 5.5, 28.41], [9.52, 4.4, 30.07], [11.42, 1.1, 2.67], [9.52, 2.2, 4.32], [9.52, 0.0, 5.85], [11.42, 1.1, 7.43], [9.52, 2.2, 8.99], [9.51, 0.01, 10.56], [11.42, 1.08, 12.07], [9.51, 2.2, 13.76], [9.52, 0.04, 15.17], [9.52, 0.04, 17.57], [9.51, 2.2, 18.97], [11.42, 1.08, 20.66], [9.52, 0.01, 22.17], [9.52, 2.2, 23.75], [11.42, 1.1, 25.3], [9.52, 0.0, 26.88], [9.52, 2.2, 28.42], [11.42, 1.1, 30.07], [13.33, 4.4, 2.67], [11.42, 5.5, 4.32], [11.42, 3.3, 5.85], [13.33, 4.4, 7.43], [11.42, 5.5, 8.96], [11.42, 3.3, 10.55], [13.31, 4.4, 12.08], [11.43, 5.49, 13.7], [11.43, 3.3, 15.18], [11.43, 3.3, 17.56], [11.43, 5.49, 19.04], [13.31, 4.4, 20.66], [11.43, 3.3, 22.19], [11.42, 5.5, 23.78], [13.32, 4.4, 25.3], [11.42, 3.3, 26.89], [11.42, 5.5, 28.42], [13.33, 4.4, 30.07], [15.23, 1.1, 2.67], [13.33, 2.2, 4.32], [13.33, 0.0, 5.85], [15.23, 1.1, 7.43], [13.33, 2.2, 8.97], [13.32, -0.0, 10.55], [15.24, 1.1, 12.07], [13.32, 2.19, 13.73], [13.32, -0.0, 15.17], [13.32, -0.0, 17.56], [13.32, 2.19, 19.0], [15.24, 1.1, 20.66], [13.32, -0.0, 22.18], [13.33, 2.2, 23.76], [15.23, 1.1, 25.3], [13.33, -0.0, 26.89], [13.33, 2.2, 28.42], [15.23, 1.1, 30.07], [17.14, 4.4, 2.66], [15.23, 5.5, 4.32], [15.23, 3.3, 5.85], [17.13, 4.4, 7.43], [15.24, 5.49, 9.0], [15.23, 3.3, 10.55], [17.17, 4.37, 12.15], [15.28, 5.47, 13.79], [15.21, 3.27, 15.17], [15.21, 3.27, 17.57], [15.28, 5.47, 18.94], [17.17, 4.37, 20.58], [15.23, 3.3, 22.18], [15.24, 5.49, 23.73], [17.13, 4.4, 25.3], [15.23, 3.3, 26.89], [15.23, 5.5, 28.42], [17.14, 4.4, 30.07], [1.23, 0.4, 16.37]], "top_of_the_easiest_route_A": [[1.9, 0.0, 1.2], [1.9, 0.0, 31.53], [5.71, 0.0, 1.2], [5.71, 0.0, 31.53], [7.62, 3.3, 1.2], [7.62, 3.3, 31.53], [9.52, 0.0, 1.2], [9.52, 0.0, 31.53], [11.43, 3.3, 1.2], [11.43, 3.3, 31.53], [13.33, 0.0, 1.2], [13.33, 0.0, 31.53], [15.23, 3.3, 1.2], [15.23, 3.3, 31.53], [1.9, 2.2, 2.08], [3.84, 1.12, 5.11], [1.95, 0.02, 8.16], [1.97, 2.23, 11.23], [3.97, 1.18, 14.31], [3.67, 1.03, 18.32], [1.83, 2.15, 21.41], [1.88, -0.02, 24.54], [3.78, 1.09, 27.64], [1.9, 2.2, 30.66], [5.72, 2.2, 2.08], [7.64, 1.11, 5.1], [5.75, 0.02, 8.18], [5.74, 2.22, 11.31], [7.7, 1.17, 14.3], [7.53, 1.06, 18.47], [5.64, 2.19, 21.4], [5.66, -0.0, 24.55], [7.59, 1.08, 27.62], [5.71, 2.2, 30.66], [7.62, 5.5, 2.08], [9.54, 4.4, 5.12], [7.65, 3.3, 8.18], [7.67, 5.52, 11.15], [9.69, 4.34, 14.32], [9.49, 4.33, 18.44], [7.58, 5.48, 21.52], [7.57, 3.27, 24.54], [9.49, 4.39, 27.62], [7.61, 5.5, 30.65], [9.53, 2.2, 2.08], [11.45, 1.11, 5.12], [9.56, 0.01, 8.18], [9.58, 2.21, 11.28], [11.54, 1.14, 14.3], [11.36, 1.04, 18.44], [9.47, 2.17, 21.45], [9.5, -0.02, 24.55], [11.4, 1.09, 27.62], [9.52, 2.2, 30.65], [11.43, 5.5, 2.08], [13.34, 4.41, 5.11], [11.46, 3.31, 8.2], [11.47, 5.53, 11.24], [13.43, 4.44, 14.23], [13.3, 4.36, 18.43], [11.4, 5.47, 21.41], [11.38, 3.29, 24.55], [13.3, 4.39, 27.62], [11.42, 5.5, 30.65], [13.33, 2.2, 2.08], [15.26, 1.12, 5.11], [13.38, 0.02, 8.19], [13.38, 2.23, 11.28], [15.4, 1.2, 14.36], [15.18, 1.03, 18.46], [13.28, 2.17, 21.52], [13.28, -0.03, 24.53], [15.21, 1.08, 27.62], [13.33, 2.2, 30.65], [15.24, 5.5, 2.08], [17.16, 4.41, 5.11], [15.26, 3.32, 8.18], [15.28, 5.54, 11.26], [17.22, 4.56, 14.26], [17.01, 4.34, 18.42], [15.17, 5.48, 21.56], [15.2, 3.27, 24.58], [17.12, 4.39, 27.62], [15.23, 5.5, 30.65], [3.81, 1.1, 2.65], [1.92, 2.21, 4.31], [1.93, 0.01, 5.82], [3.85, 1.12, 7.41], [1.95, 2.22, 8.94], [1.95, 0.02, 10.53], [3.83, 1.11, 12.08], [2.02, 2.24, 13.69], [1.73, -0.1, 17.49], [1.79, 2.12, 18.95], [3.74, 1.06, 20.59], [1.88, -0.03, 22.19], [1.86, 2.17, 23.75], [3.77, 1.08, 25.33], [1.88, -0.01, 26.9], [1.88, 2.19, 28.43], [3.8, 1.1, 30.08], [7.62, 1.1, 2.65], [5.74, 2.21, 4.31], [5.74, 0.02, 5.83], [7.66, 1.11, 7.41], [5.75, 2.22, 8.98], [5.76, 0.04, 10.53], [7.67, 1.15, 12.06], [5.83, 2.31, 13.74], [5.82, 0.02, 15.15], [5.65, -0.02, 17.54], [5.59, 2.13, 18.94], [7.56, 1.06, 20.7], [5.65, -0.0, 22.2], [5.66, 2.18, 23.74], [7.58, 1.08, 25.32], [5.68, -0.01, 26.9], [5.69, 2.18, 28.43], [7.61, 1.1, 30.08], [9.53, 4.4, 2.66], [7.64, 5.51, 4.31], [7.64, 3.3, 5.84], [9.55, 4.41, 7.42], [7.66, 5.51, 8.91], [7.67, 3.32, 10.55], [9.54, 4.46, 12.1], [8.07, 5.74, 14.79], [7.73, 3.32, 15.22], [7.57, 3.24, 17.6], [7.6, 5.42, 19.12], [9.46, 4.38, 20.67], [7.56, 3.27, 22.19], [7.58, 5.48, 23.8], [9.47, 4.38, 25.31], [7.59, 3.28, 26.89], [7.59, 5.48, 28.42], [9.52, 4.4, 30.07], [11.43, 1.1, 2.66], [9.54, 2.21, 4.31], [9.54, 0.01, 5.83], [11.46, 1.12, 7.43], [9.56, 2.21, 8.97], [9.58, 0.01, 10.54], [11.48, 1.1, 12.06], [9.63, 2.2, 13.7], [9.61, 0.08, 15.17], [9.45, -0.02, 17.57], [9.46, 2.14, 19.01], [11.39, 1.07, 20.67], [9.48, -0.02, 22.21], [9.48, 2.18, 23.77], [11.39, 1.09, 25.32], [9.5, -0.01, 26.9], [9.5, 2.19, 28.42], [11.42, 1.1, 30.08], [13.33, 4.4, 2.66], [11.44, 5.51, 4.31], [11.45, 3.31, 5.84], [13.36, 4.42, 7.42], [11.46, 5.52, 8.95], [11.46, 3.33, 10.56], [13.37, 4.44, 12.02], [11.49, 5.56, 13.7], [11.57, 3.33, 15.17], [11.38, 5.45, 18.95], [13.31, 4.35, 20.67], [11.37, 3.28, 22.2], [11.39, 5.48, 23.75], [13.29, 4.39, 25.32], [11.4, 3.29, 26.9], [11.4, 5.48, 28.42], [13.32, 4.4, 30.08], [15.24, 1.1, 2.66], [13.35, 2.21, 4.31], [13.36, 0.02, 5.84], [15.28, 1.12, 7.42], [13.37, 2.22, 8.97], [13.4, 0.04, 10.54], [15.35, 1.16, 12.1], [13.44, 2.22, 13.69], [13.45, 0.08, 15.16], [13.27, -0.02, 17.54], [11.39, 3.24, 17.57], [15.18, 1.12, 20.68], [13.26, -0.04, 22.18], [13.29, 2.18, 23.81], [15.19, 1.07, 25.32], [13.3, -0.02, 26.9], [13.31, 2.19, 28.42], [15.23, 1.1, 30.08], [17.14, 4.4, 2.66], [15.25, 5.5, 4.31], [15.25, 3.31, 5.83], [17.17, 4.41, 7.42], [15.27, 5.52, 8.96], [15.29, 3.33, 10.54], [17.22, 4.38, 12.05], [15.31, 5.6, 13.66], [15.36, 3.4, 14.85], [13.24, 2.13, 19.12], [15.16, 5.53, 19.21], [17.04, 4.36, 20.66], [15.18, 3.27, 22.25], [15.19, 5.48, 23.83], [17.11, 4.38, 25.32], [15.21, 3.28, 26.92], [15.21, 5.48, 28.42], [17.14, 4.4, 30.08], [-2.0, 0.24, 17.02]]}, "run_times": ["search for forms and paths on the learned potential PET-MAD, 2 runs (209 atoms): 93 to 19,526 s each on 16 vCPUs (AMD EPYC, AMD EPYC 9755).", "r²SCAN relaxations of forms, paths and saddles in the DFT code, 21 runs (209 atoms): 11 to 247 s each on one H100.", "force constants on the learned potential PET-MAD, from which DFT's optimiser starts, 13 runs (209 atoms): 78 to 389 s each on 8 vCPUs (AMD EPYC, AMD EPYC 9755, Intel Xeon).", "search for forms and paths on the learned potential PET-MAD, 20 runs (95 to 209 atoms): 3 to 2,063 s each on 8 vCPUs (AMD EPYC, AMD EPYC 9755, Intel Xeon).", "r²SCAN single point, with a search for lower electronic states, in the DFT code, 8 runs (209 atoms): 58 to 80 s each on one H100.", "PBEsol stresses of the perfect crystal, for its lattice, in the DFT code (3 atoms): 6 s on 16 vCPUs (AMD EPYC).", "PBEsol single point, with a search for lower electronic states, in the DFT code, 4 runs (209 to 210 atoms): 25 to 30 s each on one H100.", "RPBE stresses of the perfect crystal, for its lattice, in the DFT code (3 atoms): 6 s on 16 vCPUs (AMD EPYC).", "RPBE single point, with a search for lower electronic states, in the DFT code, 4 runs (209 to 210 atoms): 26 to 39 s each on one H100.", "r²SCAN single point, with a search for lower electronic states, in the DFT code (210 atoms): 57 s on one H200.", "r²SCAN relaxations of forms, paths and saddles in the DFT code, 7 runs (95 atoms): 44 to 487 s each on 8 vCPUs (AMD EPYC, AMD EPYC 9755).", "r²SCAN single point, with a search for lower electronic states, in the DFT code, 5 runs (95 to 96 atoms): 432 to 488 s each on 8 vCPUs (AMD EPYC, AMD EPYC 9755).", "PBEsol single point, with a search for lower electronic states, in the DFT code, 3 runs (95 to 96 atoms): 179 to 218 s each on 8 vCPUs (AMD EPYC, AMD EPYC 9755).", "RPBE single point, with a search for lower electronic states, in the DFT code, 3 runs (95 to 96 atoms): 232 to 262 s each on 8 vCPUs (AMD EPYC, AMD EPYC 9755)."]}